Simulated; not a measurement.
{"formula": "MgRhZn2", "space_group": "I4/mmm", "property": "optical response and colour of a metal", "method": {"name": "r²SCAN", "program": "dft", "known_error": "In our tests on 21 metals, its reflectance near 633 nm missed the measured one by 4 percentage points in the median, but by 19 to 28 in copper, TiN and AuAl₂, and in an earlier test by 38 in VN."}, "notes": ["The spectrum is that of independent particles, without local fields or spin–orbit coupling. The free electrons' damping isn't calculated, but taken as 0.1 eV. The transitions between bands are smeared by 0.1 eV, and their lifetimes, which would smooth peaks and dips, are left out.", "A reflectance is a flat surface's at normal incidence, and the colour is that of its mirror reflection in daylight. They and ε are means over polarisations. The film is free-standing and has that mean ε, and the sunlight is AM1.5G. The sphere is far smaller than the wavelength, and a value for a range is a mean over photon energy. The dip is the lowest clear local minimum from 390 to 750 nm, and its place is only rough.", "The lowest plasmon is taken as the first energy at which ε₁ rises through zero with an ε₂ under 2, or under 5 if that zero is sharp. The strongest peak of energy loss can lie far higher. Over 8 eV ε₁ often grazes zero, so the plasmon can be many eV wide, and another zero could have counted. Its energy hasn't been tested against measurement."], "caution": "The crystal's structure or ground state is in some doubt; see the notes after the results.", "values": {"unscreened_plasma_energy_of_free_electrons_eV": 5.75, "least_unscreened_plasma_energy_over_polarisations_eV": 5.54, "polarisation_of_plasmon_and_onset": "none, as they are those of the mean ε", "lowest_plasmon_eV": 14.84, "interband_onset_eV": null, "reflectance_percent": {"450 nm": 44, "550 nm": 42, "633 nm": 55, "650 nm": 57}, "permittivity_at_633_nm": {"ε1": -5.2, "ε2": 13}, "dip_in_reflectance": {"wavelength_nm": 530, "reflectance_percent": 41}, "interband_ε2": {"0.5 eV": 20, "0.75 eV": 23, "1 eV": 22, "1.25 eV": 15, "1.5 eV": 15, "2 eV": 11, "3 eV": 13, "5 eV": 8.2}, "plasmonic_quality_−ε1/ε2_at_633_nm": 0.39, "colour_CIELAB": {"L*": 73, "a*": 8, "b*": 1, "C*": 8}, "sunlight_absorbed_by_an_opaque_piece_percent": 43, "daylight_through_a_10_nm_film_percent": 37, "width_of_hyperbolic_range_eV": 0.0, "absorption_of_a_small_sphere_in_water_um2_per_um3": {"400 to 700 nm": 17, "700 to 1350 nm": 7.3}, "mean_interband_ε2_from_800_to_2500_nm": 19}, "structure": {"cell": {"a": 3.748, "c": 8.119}, "sites": [["Mg", "2a", 0, 0, 0], ["Rh", "2b", 0, 0, 0.5], ["Zn", "4d", 0, 0.5, 0.25]], "relaxed_in": "r²SCAN", "starting_structure": "a calculated one from the Alexandria database"}, "ground_state": {"method": "r²SCAN", "program": "dft", "energy_above_hull_meV_per_atom": 18, "magnetic_order": "none"}, "notes_on_the_results": {"notes": ["The free electrons' plasma energy is 5.75 eV (5.9 across c and 5.5 along c). The mean ε₁ first rises through zero at 1.57 eV, but with an ε₂ of 16 that is too damped to count as a plasmon. The lowest zero that is sharp, or has little loss, is the plasmon at 14.84 eV.", "Up to 8 eV, the mean ε₂ of the transitions between bands has local peaks of 25 at 0.8 eV, 21 at 1.8 eV and 16 at 3.4 eV. It is already over 1 at 0.3 eV, the lowest energy that is looked at, so no onset is given. A clear window, in which it stays under 1 just above the plasmon, is looked for only where the plasmon lies under 5 eV.", "At 633 nm, by axis, ε is −8.4 + 14i across c and 1.3 + 11i along c. Depending on the polarisation, it reflects 63% across c and 41% along c, a contrast of 22 points.", "The absorption of a small sphere of it in water has no strong, clear peak between 0.5 and 5 eV, but rises to 69 μm² per μm³ by 5 eV. The sphere's plasmon needs ε₁ near −3.5 and a small ε₂.", "From 4.17 eV to 5.08 eV, ε₁ is negative for one polarisation and positive for another, and that is the widest of several such stretches. But to count as hyperbolic it has to be larger in size than ε₂ in both, and no such range is 0.05 eV wide. Within that stretch it comes nearest at 4.84 eV, where ε is −4.0 + 6.8i across c and 1.7 + 10i along c.", "The remaining notes are on the crystal's structure and ground state.", "Learned potentials relaxed some other structures of this formula and put them higher, and DFT didn't calculate them, so one may still be lower."]}, "run_times": {"this_property": ["r²SCAN single point with independent-particle optics (4 atoms, 1,024 k-points, 24 empty bands): 5.2 min on 4 vCPUs (AMD EPYC)."]}}